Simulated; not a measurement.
{"formula": "LiPaTiSe4", "space_group": "Imma", "property": "magnetic ground state among collinear orders", "method": {"name": "r²SCAN+rVV10", "program": "dft", "known_error": "On compounds of Ce, Yb and the actinides in our tests, it told rightly whether a magnet has a net moment or is an antiferromagnet in 29 of 41, and gave moments to 30 of 43 that have no magnetic order. Its competing phases and elements may have used any of our builds. Put on one zero, their energies agreed within 0.13 meV per atom in nine of ten, but about one magnetic run in fifty ended in another state."}, "notes": ["The moments are spins alone, and a site's is that within a sphere whose radius is about 0.4 of its atom's shortest bond.", "A label such as Se1 counts that element's sites, in the structure's order.", "The values with spin–orbit coupling rest on a further run, with no atom moved and the spins started along c. All the others leave it out.", "The polarisation is averaged over about 0.1 eV.", "Few compounds of Pa have been made, so a missing competing phase is likelier than usual.", "A partly filled 5f shell has several states in r²SCAN, and a calculation can end in one that is up to 0.1 eV per atom above the lowest, with another gap and another ranking of the magnetic orders.", "The moments on protactinium are the spins alone, without the orbital moment, which opposes the spin and is usually as large or larger. The real moments on protactinium, and their order, may be quite different, or they may vanish.", "Without a U, r²SCAN+rVV10 can turn an insulating sulfide or selenide with moments into a metal, as r²SCAN did GaV₄S₈ in our tests, though most such metals had no gap in HSE06 either.", "r²SCAN+rVV10 can give a metal moments that are too large, or that the real one lacks, and can choose the wrong order."], "caution": "Some of these results are doubtful; see the notes after them.", "structure": {"cell": {"a": 7.644, "b": 8.432, "c": 10.618}, "sites": [["Li", "4e", 0, 0.25, 0.6541], ["Pa", "4a", 0, 0, 0], ["Ti", "4c", 0.25, 0.25, 0.25], ["Se", "8h", 0, 0.0333, 0.2612], ["Se", "8i", 0.2446, 0.25, -0.0026]], "relaxed_in": "r²SCAN+rVV10", "starting_structure": "a calculated one from the Alexandria database"}, "values": {"magnetic_order": "ferromagnetic", "kind_of_order_is_decided_in_this_method": true, "net_moment_μB_per_formula_unit": 2.0, "magnetisation_T": 0.14, "site_moments_μB": {"Pa": 0.6, "Ti": 1.07, "Se1": -0.04}, "spin_polarisation_at_fermi_level_percent": 100, "whole_band_gap_of_the_insulating_spin_eV": 1.99, "with_spin_orbit": {"sizes_of_spin_moments_μB": {"Pa": 0.51, "Ti": 1.08}, "net_spin_moment_μB_per_formula_unit": 1.93}, "without_it_on_the_same_k_points": {"sizes_of_spin_moments_μB": {"Pa": 0.6, "Ti": 1.07}, "net_spin_moment_μB_per_formula_unit": 2.0}, "list_of_orders": [{"order": "parallel spins", "energy_meV_per_magnetic_atom": 0}, {"order": "spins opposed in all of the Ti–Ti pairs at 3.82 Å and all at 6.78 Å (no moment on Pa)", "energy_meV_per_magnetic_atom": 8.9}, {"order": "spins opposed in half of the Ti–Ti pairs at 3.82 Å, half of the Pa–Pa pairs at 4.22 Å and half of the Ti–Ti pairs at 6.78 Å (0.4 μB on Pa)", "energy_meV_per_magnetic_atom": 18.5}]}, "ground_state": {"method": "r²SCAN+rVV10", "program": "dft", "energy_above_hull_meV_per_atom": 52}, "notes_on_the_results": {"notes": ["By their coarse meshes of k-points, the list's energies can be several meV off.", "This is the lowest state found from 11 collinear starts. The list's distances and energies, per Pa or Ti atom, are from rougher runs with fewer k-points, on the structure relaxed from parallel spins. With the two compared states relaxed and with the full k-points, the best other state lies 8.7 meV per Pa or Ti atom higher. The list leaves out further states, from +20 up.", "It is a half-metal, with its gap in the minority spin. r²SCAN puts the filled 5f levels of protactinium too high and the empty ones too low, which can close a gap, and then makes its magnetic order and spin polarisation unreliable."]}}